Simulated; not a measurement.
{"material": "I4₁/a BaAu₂O₄(110) on R-3c InF₃(0001)", "family": "junctions of semiconductors and insulators", "design": {"substrate": "InF3", "film": "BaAu2O4", "fit": 1}, "method": "One abrupt interface between two stoichiometric slabs in vacuum, at 0 K, with the film strained to the substrate. Indices are on the axes of each space group's standard setting. Each crystal was relaxed beforehand in r²SCAN+rVV10 in VASP. The learned potential PET-MAD ranked its faces and endings, and with D3 chose the arrangement, and but for magnetic metals and some other magnets set the film's thinning and inner displacements and each slab's far face, which DFT holds as they are. r²SCAN+rVV10 in our DFT code (PAW, 480 eV, dipole correction) relaxed up to 6 Å on each side of the interface, and the same atoms of each slab alone, for up to three pairs of endings. The values are those of the pair with the highest work of separation less the cost of its two cuts, which is the potential's less what the bare slabs gain in DFT. Band edges are those of the unstrained bulk crystals in HSE06, plus any spin–orbit shift from r²SCAN in VASP, lined up by the atoms' potentials in each slab's middle, and followed to the interface along any field there.", "check_against_measurements": {"summary": "The valence offsets were compared with published measurements on 103 pairs, whatever face was measured, and the conduction offsets on 40, many of them derived from measured gaps. They were 0.91 and 0.93 eV off (root mean square). Half of the valence offsets were within 0.38 eV, but 19 missed by over 1 eV, and the worst by 3.9 eV. Sorted afterwards, those with a face that is said to be made neutral by a partly filled plane, or with a warning of a field, did no better than predicting no change, and those with a gap of over 6 eV were about 1.2 eV off. The work and the dipole are unchecked. About a fifth of the library was added after this comparison: most of its magnets, ordered alloys and semimetals, every crystal of over 24 atoms, and those with Pr, Nd or a noble gas.", "properties": {"valence offset": {"bar": "missed, with a mean error in a change of 0.92 eV, against a bar of 0.35 and 1.76 for predicting no change", "least_change_taken_as_resolved": "0.95 eV"}, "conduction offset": {"bar": "missed, with a mean error in a change of 0.70 eV, against a bar of 0.35 and 1.42 for predicting no change", "least_change_taken_as_resolved": "0.95 eV"}}}, "known_limit": "Our DFT code often warns that a k-mesh, which is shifted off Γ, lacks the crystal's symmetry. For 107 bulk crystals with that warning, the HSE06 gaps were within 0.1 eV of VASP's. Its effect on the slabs is untested.", "warnings": ["Nothing tests how far the two crystals would react in time, or whether this interface could be grown. Other faces, endings or oxygen contents can give very different values."], "caution": "Some of these results are doubtful; see the notes after them.", "substrate": {"formula": "InF3", "space_group": "R-3c", "lattice_lengths_A": [5.083, 5.083, 14.821], "face": "(0001)", "cells_in_the_ending": 2, "outer_planes_before_relaxing": "In, F₆ at 1.2 Å, In₂ at 2.5 Å", "on_the_relaxed_bare_face": "each element's outermost atom lies at a depth of 0.0 Å for F and 0.8 Å for In", "hse06_gap_eV": 6.44, "r2scan_rvv10_gap_without_spin_orbit_coupling_eV": 5.04, "spin_orbit_coupling_included": true, "bare_ionisation_energy_eV": 11.15, "bare_electron_affinity_eV": 4.72}, "film": {"formula": "BaAu2O4", "space_group": "I4_1/a", "lattice_lengths_A": [6.426, 6.426, 10.284], "face": "(110)", "cells_in_the_ending": 1, "outer_planes_before_relaxing": "Au, O₂ at 0.7 Å, Ba at 1.1 Å, O₂ at 1.6 Å (the cut goes through a plane of Au₂, and leaves it partly filled, with Au)", "on_the_relaxed_bare_face": "each element's outermost atom lies at a depth of 0.0 Å for O, 0.6 Å for Au and 1.5 Å for Ba", "note": "The lattice lengths are the unstrained crystal's, and the bare levels the strained film's.", "hse06_gap_eV": 3.01, "r2scan_rvv10_gap_without_spin_orbit_coupling_eV": 1.83, "spin_orbit_coupling_included": true, "bare_ionisation_energy_eV": 7.14, "bare_electron_affinity_eV": 4.14}, "fit": "2 cells of BaAu₂O₄(110) on 4 of InF₃(0001), with [1-10] along [1-100], in 89.5 Å² and 240 atoms; the film is strained by −1.1% and −3.1% in the plane and +2.9% along its normal", "values": {"valence_offset_eV": 4.69, "conduction_offset_eV": 1.26, "work_of_separation_J_per_m2": 0.98, "shortest_distance_across_A": 1.99, "interface_dipole_eV": 0.68, "alignment": "staggered (type II), with the lower conduction edge in InF₃ and the higher valence edge in BaAu₂O₄"}, "standard_errors": {}, "definitions": {"valence_offset_eV": "The film's valence edge less the substrate's.", "conduction_offset_eV": "The film's conduction edge less the substrate's.", "work_of_separation_J_per_m2": "The energy to part the interface into two relaxed slabs, with the film still strained.", "shortest_distance_across_A": "The shortest distance between an atom of the substrate and one of the film.", "interface_dipole_eV": "How far joining raises the film's levels against the substrate's, from where a common vacuum level puts them."}, "search": ["the learned potential PET-MAD, with D3's dispersion, relaxed 32 placings, and has a work of separation of 1.10 J/m² for this one", "InF₃(0001) is made neutral by a partly filled outer plane, and ends, before relaxing and in 2 cells of its face, in In, F₆ at 1.2 Å, In₂ at 2.5 Å", "BaAu₂O₄ ends, before relaxing and in one cell of its face, in Au, O₂ at 0.7 Å, Ba at 1.1 Å, O₂ at 1.6 Å (the cut goes through a plane of Au₂, and leaves it partly filled, with Au)"], "other_endings": [], "bonding": "shortest distance across 1.99 Å (Au–F, the film's atom first); contacts within 1.17 times their covalent radii and 0.7 Å of both atoms' shortest: Au–F 4.5 per nm² at 1.99–2.13 Å, O–In 5.6 per nm² at 2.06–2.17 Å, Ba–F 3.4 per nm² at 2.62–3.13 Å", "structure": {"cell_A": [[-7.624, -4.402, 0.0], [5.083, -8.804, 0.0], [0.0, 0.0, 50.4]], "symbols": "In F F F F F F In In F F F F F F In In F F F F F F In In F F F F F F In In F F F F F F In In F F F F F F In In F F F F F F In In F F F F F F In In F F F F F F In In F F F F F F In In F F F F F F In In F F F F F F In In F F F F F F In In F F F F F F In In F F F F F F In In F F F F F F In Au O O Ba O O Au Au O O Ba O O Au Au O O Ba O O Au Au O O Ba O O Au Au O O Ba O O Au Au O O Ba O O Au Au O O Ba O O Au Au O O Ba O O Au Au O O Ba O O Au Au O O Ba O O Au Au O O Ba O O Au Au O O Ba O O Au Au O O Ba O O Au Au O O Ba O O Au Au O O Ba O O Au Au O O Ba O O Au", "substrate_atoms": 128, "positions_from_the_learned_potential_A": [[0.18, -11.48, 7.55], [-2.79, -2.62, 6.78], [0.46, -3.31, 6.64], [-1.81, -5.17, 6.96], [-4.33, -6.94, 6.8], [-5.03, -4.46, 6.54], [-0.25, -0.82, 6.65], [2.84, -9.58, 7.49], [-6.12, -6.06, 7.39], [-0.73, -4.43, 9.19], [-3.57, -3.01, 9.16], [-0.91, -1.38, 9.04], [-6.06, -4.49, 8.89], [1.66, -2.93, 9.05], [-3.33, -5.94, 9.08], [-2.52, -4.42, 10.27], [5.07, -8.78, 10.31], [0.87, -4.37, 11.51], [0.81, -1.47, 11.51], [-1.67, -2.97, 11.51], [-4.21, -4.37, 11.51], [-1.74, -5.87, 11.51], [-4.21, -7.37, 11.51], [0.0, -2.93, 12.75], [-5.08, -2.93, 12.75], [-0.87, -1.5, 13.98], [-0.81, -4.4, 13.98], [-5.95, -7.3, 13.98], [-3.41, -5.9, 13.98], [-5.89, -4.4, 13.98], [-3.41, -2.9, 13.98], [-2.54, -1.47, 15.22], [-5.08, -5.87, 15.22], [-6.76, -5.83, 16.45], [-4.28, -7.34, 16.45], [0.87, -4.44, 16.45], [-1.67, -5.83, 16.45], [-1.74, -2.93, 16.45], [-4.21, -4.44, 16.45], [-7.62, -4.4, 17.69], [-2.54, -4.4, 17.69], [1.67, -2.97, 18.92], [-0.81, -1.47, 18.92], [-5.95, -4.37, 18.92], [-3.41, -2.97, 18.92], [-3.35, -5.87, 18.92], [-0.87, -4.37, 18.92], [0.03, -2.96, 20.1], [-0.01, -11.73, 20.1], [-4.22, -7.2, 21.43], [-4.23, -4.41, 21.28], [0.72, -1.55, 21.46], [-1.67, -2.99, 21.3], [0.81, -4.43, 21.35], [-1.67, -6.05, 21.61], [-5.14, -5.75, 22.56], [-2.52, -1.6, 22.48], [-5.97, -4.28, 23.65], [-5.95, -7.15, 23.92], [-3.75, -5.75, 24.23], [-0.69, -4.12, 23.72], [-3.27, -3.21, 23.53], [3.11, -9.86, 24.41], [-2.28, -4.52, 24.92], [-2.36, -7.07, 7.55], [-0.25, -7.02, 6.78], [3.0, -7.72, 6.64], [0.73, -9.57, 6.96], [-1.79, -11.35, 6.8], [-2.49, -8.86, 6.54], [2.29, -5.23, 6.65], [0.3, -5.18, 7.49], [-3.58, -10.46, 7.39], [1.81, -8.83, 9.19], [-1.03, -7.41, 9.16], [1.64, -5.78, 9.04], [-3.52, -8.89, 8.89], [4.2, -7.34, 9.05], [-0.79, -10.34, 9.08], [0.02, -8.82, 10.27], [2.53, -4.38, 10.31], [3.41, -8.77, 11.51], [3.35, -5.87, 11.51], [0.87, -7.37, 11.51], [-1.67, -8.77, 11.51], [0.81, -10.27, 11.51], [-1.67, -11.77, 11.51], [2.54, -7.34, 12.75], [-2.54, -7.34, 12.75], [1.67, -5.9, 13.98], [1.74, -8.8, 13.98], [-3.41, -11.7, 13.98], [-0.87, -10.31, 13.98], [-3.35, -8.8, 13.98], [-0.87, -7.3, 13.98], [0.0, -5.87, 15.22], [-2.54, -10.27, 15.22], [-4.21, -10.23, 16.45], [-1.74, -11.74, 16.45], [3.41, -8.84, 16.45], [0.87, -10.23, 16.45], [0.81, -7.34, 16.45], [-1.67, -8.84, 16.45], [-5.08, -8.8, 17.69], [0.0, -8.8, 17.69], [4.21, -7.37, 18.92], [1.74, -5.87, 18.92], [-3.41, -8.77, 18.92], [-0.87, -7.37, 18.92], [-0.81, -10.27, 18.92], [1.67, -8.77, 18.92], [2.53, -7.33, 20.14], [-2.55, -7.32, 20.14], [-1.67, -11.72, 21.35], [-1.84, -8.87, 21.31], [3.35, -5.98, 21.49], [0.9, -7.34, 21.48], [3.3, -8.77, 21.53], [0.83, -10.3, 21.42], [-2.54, -10.33, 22.62], [0.08, -5.85, 22.67], [-3.16, -8.48, 23.74], [-2.94, -11.39, 24.26], [-0.85, -9.65, 23.69], [0.85, -8.26, 25.03], [-1.15, -6.56, 24.45], [1.56, -5.88, 24.02], [-1.5, -8.66, 25.41], [-1.5, -8.61, 43.86], [-5.82, -6.2, 43.68], [-3.26, -7.8, 43.65], [3.22, -7.49, 43.23], [-0.54, -6.09, 42.59], [-2.26, -10.1, 42.69], [-6.35, -5.64, 41.8], [0.55, -4.56, 41.94], [2.07, -5.73, 41.39], [1.64, -3.08, 41.1], [-3.48, -8.42, 40.89], [-3.04, -5.71, 40.45], [-0.95, -7.48, 40.06], [1.96, -6.69, 39.62], [-2.5, -12.19, 39.57], [-2.76, -10.29, 39.01], [0.6, -5.46, 38.79], [1.06, -2.8, 38.44], [-4.08, -8.18, 38.07], [-4.54, -5.47, 37.88], [-3.7, -9.96, 37.26], [-3.06, -6.67, 37.26], [-1.58, -7.85, 36.65], [-3.31, -11.76, 36.46], [0.44, -6.13, 36.1], [-0.43, -10.09, 35.74], [2.94, -5.24, 35.54], [-1.79, -8.86, 34.93], [-4.97, -7.76, 34.93], [-5.26, -5.89, 34.31], [-3.15, -7.64, 34.12], [3.6, -7.2, 33.76], [-0.27, -5.97, 33.4], [-2.0, -9.88, 33.2], [-6.24, -5.56, 32.59], [0.75, -4.46, 32.59], [2.23, -5.65, 31.98], [-5.85, -7.35, 31.78], [-3.35, -8.25, 31.46], [-2.86, -5.59, 31.01], [-0.82, -7.39, 30.85], [2.06, -6.66, 30.26], [-2.39, -12.18, 30.3], [-2.76, -10.28, 29.86], [0.79, -5.38, 29.42], [1.3, -2.66, 28.9], [-3.58, -7.96, 28.77], [-4.26, -5.31, 28.38], [-3.37, -9.81, 28.03], [-2.72, -6.49, 27.81], [-1.21, -7.63, 27.19], [-3.26, -11.65, 27.3], [1.0, -6.1, 26.63], [-0.35, -10.22, 26.43], [-3.47, -9.3, 26.11], [-4.72, -8.18, 25.14], [-0.23, -2.01, 43.86], [0.53, -8.4, 43.68], [-1.99, -1.2, 43.65], [-3.14, -5.29, 43.23], [-1.81, -12.69, 42.59], [-0.99, -3.5, 42.69], [0.0, -7.84, 41.8], [-0.72, -11.17, 41.94], [-4.28, -3.53, 41.39], [0.37, -9.68, 41.1], [-2.21, -1.82, 40.89], [3.32, -7.91, 40.45], [0.32, -0.88, 40.06], [-4.4, -4.49, 39.62], [-1.23, -5.58, 39.57], [-1.49, -3.68, 39.01], [-0.67, -12.07, 38.79], [-0.21, -9.4, 38.44], [2.27, -10.38, 38.07], [1.81, -7.67, 37.88], [-2.43, -3.36, 37.26], [3.29, -8.87, 37.26], [-0.31, -1.25, 36.65], [-2.04, -5.15, 36.46], [-5.91, -3.93, 36.1], [0.84, -3.49, 35.74], [-3.41, -3.04, 35.54], [-0.52, -2.26, 34.93], [1.38, -9.96, 34.93], [1.09, -8.09, 34.31], [3.21, -9.84, 34.12], [-2.75, -5.0, 33.76], [-1.54, -12.58, 33.4], [-0.73, -3.27, 33.2], [0.11, -7.76, 32.59], [-0.52, -11.07, 32.59], [-4.12, -3.45, 31.98], [0.5, -9.56, 31.78], [-2.06, -1.75, 31.39], [3.39, -7.92, 31.1], [0.46, -0.86, 30.86], [-4.25, -4.4, 30.18], [-1.03, -5.5, 30.21], [-1.23, -3.61, 29.59], [-0.6, -12.06, 29.41], [-0.19, -9.4, 29.06], [2.32, -10.37, 28.73], [1.82, -7.68, 28.59], [-2.21, -3.27, 27.9], [3.38, -8.81, 28.05], [-0.23, -1.17, 27.49], [-1.7, -4.97, 26.91], [-6.35, -4.01, 26.12], [1.62, -3.61, 26.55], [-3.28, -3.08, 26.19], [1.39, -10.07, 25.6]], "relaxed_positions_A": [[0.18, -11.48, 7.55], [-2.79, -2.62, 6.78], [0.46, -3.31, 6.64], [-1.81, -5.17, 6.96], [-4.33, -6.94, 6.8], [-5.03, -4.46, 6.54], [-0.25, -0.82, 6.65], [2.84, -9.58, 7.49], [-6.12, -6.06, 7.39], [-0.73, -4.43, 9.19], [-3.57, -3.01, 9.16], [-0.91, -1.38, 9.04], [-6.06, -4.49, 8.89], [1.66, -2.93, 9.05], [-3.33, -5.94, 9.08], [-2.52, -4.42, 10.27], [5.07, -8.78, 10.31], [0.87, -4.37, 11.51], [0.81, -1.47, 11.51], [-1.67, -2.97, 11.51], [-4.21, -4.37, 11.51], [-1.74, -5.87, 11.51], [-4.21, -7.37, 11.51], [0.0, -2.93, 12.75], [-5.08, -2.93, 12.75], [-0.87, -1.5, 13.98], [-0.81, -4.4, 13.98], [-5.95, -7.3, 13.98], [-3.41, -5.9, 13.98], [-5.89, -4.4, 13.98], [-3.41, -2.9, 13.98], [-2.54, -1.47, 15.22], [-5.08, -5.87, 15.22], [-6.76, -5.83, 16.45], [-4.28, -7.34, 16.45], [0.87, -4.44, 16.45], [-1.67, -5.83, 16.45], [-1.74, -2.93, 16.45], [-4.21, -4.44, 16.45], [-7.62, -4.4, 17.69], [-2.54, -4.4, 17.69], [1.67, -2.97, 18.92], [-0.81, -1.47, 18.92], [-5.95, -4.37, 18.92], [-3.41, -2.97, 18.92], [-3.35, -5.87, 18.92], [-0.87, -4.37, 18.92], [0.03, -2.95, 20.13], [-0.01, -11.72, 20.14], [-4.24, -7.15, 21.41], [-4.26, -4.42, 21.27], [0.74, -1.53, 21.45], [-1.69, -2.94, 21.26], [0.8, -4.46, 21.33], [-1.65, -6.03, 21.56], [-5.16, -5.71, 22.62], [-2.52, -1.6, 22.53], [-5.94, -4.26, 23.74], [-5.96, -7.18, 23.87], [-3.7, -5.77, 24.18], [-0.73, -4.1, 23.67], [-3.25, -3.24, 23.51], [3.13, -9.86, 24.42], [-2.27, -4.52, 24.95], [-2.36, -7.07, 7.55], [-0.25, -7.02, 6.78], [3.0, -7.72, 6.64], [0.73, -9.57, 6.96], [-1.79, -11.35, 6.8], [-2.49, -8.86, 6.54], [2.29, -5.23, 6.65], [0.3, -5.18, 7.49], [-3.58, -10.46, 7.39], [1.81, -8.83, 9.19], [-1.03, -7.41, 9.16], [1.64, -5.78, 9.04], [-3.52, -8.89, 8.89], [4.2, -7.34, 9.05], [-0.79, -10.34, 9.08], [0.02, -8.82, 10.27], [2.53, -4.38, 10.31], [3.41, -8.77, 11.51], [3.35, -5.87, 11.51], [0.87, -7.37, 11.51], [-1.67, -8.77, 11.51], [0.81, -10.27, 11.51], [-1.67, -11.77, 11.51], [2.54, -7.34, 12.75], [-2.54, -7.34, 12.75], [1.67, -5.9, 13.98], [1.74, -8.8, 13.98], [-3.41, -11.7, 13.98], [-0.87, -10.31, 13.98], [-3.35, -8.8, 13.98], [-0.87, -7.3, 13.98], [0.0, -5.87, 15.22], [-2.54, -10.27, 15.22], [-4.21, -10.23, 16.45], [-1.74, -11.74, 16.45], [3.41, -8.84, 16.45], [0.87, -10.23, 16.45], [0.81, -7.34, 16.45], [-1.67, -8.84, 16.45], [-5.08, -8.8, 17.69], [0.0, -8.8, 17.69], [4.21, -7.37, 18.92], [1.74, -5.87, 18.92], [-3.41, -8.77, 18.92], [-0.87, -7.37, 18.92], [-0.81, -10.27, 18.92], [1.67, -8.77, 18.92], [2.52, -7.33, 20.17], [-2.56, -7.33, 20.18], [-1.68, -11.71, 21.35], [-1.84, -8.91, 21.28], [3.37, -5.95, 21.44], [0.88, -7.32, 21.46], [3.28, -8.79, 21.51], [0.86, -10.29, 21.41], [-2.56, -10.33, 22.65], [0.07, -5.85, 22.71], [-3.14, -8.48, 23.7], [-3.04, -11.45, 24.19], [-0.85, -9.69, 23.69], [0.81, -8.25, 25.05], [-1.14, -6.55, 24.41], [1.59, -5.9, 23.99], [-1.5, -8.7, 25.43], [-1.49, -8.61, 43.82], [-5.81, -6.19, 43.64], [-3.24, -7.8, 43.6], [3.23, -7.49, 43.19], [-0.52, -6.09, 42.55], [-2.24, -10.1, 42.65], [-6.33, -5.64, 41.76], [0.57, -4.56, 41.9], [2.09, -5.73, 41.34], [1.66, -3.08, 41.06], [-3.46, -8.42, 40.85], [-3.02, -5.71, 40.41], [-0.94, -7.48, 40.02], [1.97, -6.69, 39.58], [-2.49, -12.19, 39.53], [-2.74, -10.29, 38.97], [0.62, -5.46, 38.75], [1.08, -2.8, 38.39], [-4.07, -8.18, 38.03], [-4.52, -5.47, 37.84], [-3.68, -9.96, 37.22], [-3.04, -6.67, 37.22], [-1.56, -7.85, 36.61], [-3.29, -11.76, 36.42], [0.46, -6.13, 36.05], [-0.41, -10.09, 35.7], [2.96, -5.24, 35.5], [-1.77, -8.86, 34.89], [-4.95, -7.76, 34.88], [-5.24, -5.89, 34.27], [-3.13, -7.64, 34.08], [3.62, -7.2, 33.72], [-0.25, -5.97, 33.36], [-1.98, -9.88, 33.16], [-6.22, -5.56, 32.55], [0.77, -4.46, 32.55], [2.25, -5.65, 31.93], [-5.83, -7.35, 31.74], [-3.34, -8.26, 31.45], [-2.86, -5.6, 30.98], [-0.83, -7.39, 30.82], [2.08, -6.65, 30.23], [-2.37, -12.18, 30.27], [-2.7, -10.27, 29.82], [0.79, -5.4, 29.38], [1.29, -2.7, 28.94], [-3.62, -7.99, 28.74], [-4.29, -5.34, 28.35], [-3.34, -9.84, 28.01], [-2.75, -6.51, 27.79], [-1.23, -7.64, 27.18], [-3.16, -11.67, 27.28], [0.97, -6.1, 26.68], [-0.34, -10.22, 26.44], [-3.48, -9.33, 26.08], [-4.71, -8.2, 25.11], [-0.22, -2.01, 43.82], [0.55, -8.4, 43.64], [-1.97, -1.2, 43.6], [-3.12, -5.29, 43.19], [-1.79, -12.69, 42.55], [-0.97, -3.5, 42.65], [0.02, -7.84, 41.76], [-0.7, -11.17, 41.9], [-4.26, -3.53, 41.34], [0.39, -9.68, 41.06], [-2.19, -1.82, 40.85], [3.33, -7.91, 40.41], [0.33, -0.88, 40.02], [-4.38, -4.49, 39.58], [-1.22, -5.58, 39.53], [-1.47, -3.68, 38.97], [-0.65, -12.07, 38.75], [-0.19, -9.4, 38.39], [2.29, -10.38, 38.03], [1.83, -7.67, 37.84], [-2.41, -3.36, 37.22], [3.31, -8.87, 37.22], [-0.29, -1.25, 36.61], [-2.02, -5.15, 36.42], [-5.9, -3.93, 36.05], [0.86, -3.49, 35.7], [-3.39, -3.04, 35.5], [-0.5, -2.26, 34.89], [1.4, -9.96, 34.88], [1.11, -8.09, 34.27], [3.22, -9.84, 34.08], [-2.73, -5.0, 33.72], [-1.52, -12.58, 33.36], [-0.71, -3.27, 33.16], [0.13, -7.76, 32.55], [-0.5, -11.07, 32.55], [-4.1, -3.45, 31.93], [0.52, -9.56, 31.74], [-2.04, -1.73, 31.39], [3.41, -7.91, 31.06], [0.46, -0.85, 30.82], [-4.24, -4.41, 30.15], [-1.03, -5.51, 30.19], [-1.22, -3.61, 29.58], [-0.58, -12.05, 29.37], [-0.13, -9.39, 29.09], [2.35, -10.36, 28.7], [1.88, -7.67, 28.53], [-2.19, -3.27, 27.89], [3.44, -8.82, 28.0], [-0.19, -1.2, 27.48], [-1.7, -5.0, 26.92], [-6.17, -4.07, 26.34], [1.63, -3.6, 26.5], [-3.25, -3.07, 26.18], [1.39, -10.07, 25.6]], "largest_force_eV_per_A": 0.076}, "notes_on_the_results": {"warnings": ["InF₃'s bare levels, and so the dipole, are those of its partly filled plane, and may be far from a real surface's. So may the line-up, where the crystals hardly bond.", "Alone, the slab of BaAu₂O₄ has states deep in its gap, as a face that isn't fully reconstructed does. Its bare levels, the dipole and the work may therefore be far from a real surface's, and so may the line-up where the crystals hardly bond.", "The joined cell has rearranged, moving an atom of F in InF₃ by 1.6 Å and an atom of O in BaAu₂O₄ by 1.2 Å, and another search could end elsewhere.", "The crystals have begun to react or mix, and the values include that. These atoms have lost at least half of their shortest bonds to their own crystal, and are bonded to the other: 1 F of InF₃ (from In to Au).", "Alone, the slab of InF₃ has rearranged, moving an atom of In by 2.2 Å. Its bare levels are that slab's, and the work is measured against it.", "The calculated cell of InF₃ differs in shape from its measured one by over 5%, so the fit and the strains may not be the real crystal's.", "Alone, the slab of BaAu₂O₄ has rearranged, moving an atom of O by 2.5 Å. Its bare levels are that slab's, and the work is measured against it."]}, "run_times": ["structure search with the learned potential PET-MAD and D3 (240 atoms): 842 s on 16 vCPUs (AMD EPYC).", "r²SCAN+rVV10 potentials and edges of a bulk crystal in our DFT code, 2 runs (8 to 14 atoms): 7 to 10 s each on 16 vCPUs (AMD EPYC).", "HSE06 band edges of a bulk crystal in our DFT code, 2 runs (8 to 14 atoms): 8 to 18 s each on 16 vCPUs (Intel Xeon).", "r²SCAN+rVV10 relaxation of a slab in our DFT code, 3 runs (112 to 240 atoms): 162 to 752 s each on 16 vCPUs (Intel Xeon).", "r²SCAN+rVV10 single point of a slab in our DFT code, 3 runs (112 to 240 atoms): 76 to 774 s each on 16 vCPUs (Intel Xeon)."]}